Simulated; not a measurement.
{"formula": "Co2B2O5", "space_group": "P-1", "property": "vacancy", "of": {"defect": "B vacancy", "charge": 0}, "method": {"name": "r²SCAN+U (U = 2.3 eV on Co) supercell, relaxed in a fixed cell", "program": "dft", "known_error": ""}, "notes": ["Only the neutral defect was calculated, though in a crystal with a gap a charged one may cost less.", "An element's sites are numbered in the order in which the structure lists them.", "The remaining notes are on the crystal's structure and ground state.", "In our tests on oxides, the gap in r²SCAN with a U missed measured ones by 0.5 eV on average, and was about as often too wide as too narrow.", "r²SCAN+U can choose the wrong magnetic order, or give one to a crystal that really has none."], "values": {"formation_energy_with_its_atom_put_in_its_element_eV": null, "element_as": null, "change_of_net_moment_muB": null}, "structure": {"cell": {"a": 3.173, "b": 6.168, "c": 9.256, "alpha": 104.41, "beta": 90.57, "gamma": 92.02}, "sites": [["Co", "2i", 0.2284, 0.2175, 0.3593], ["Co", "2i", 0.2633, 0.6278, 0.8996], ["B", "2i", 0.1652, 0.1176, 0.8296], ["B", "2i", 0.1994, 0.6823, 0.354], ["O", "2i", 0.0617, 0.8618, 0.2992], ["O", "2i", 0.2416, 0.4783, 0.2558], ["O", "2i", 0.238, 0.3011, 0.945], ["O", "2i", 0.271, 0.7209, 0.5017], ["O", "2i", 0.2834, 0.9057, 0.8173]], "relaxed_in": "r²SCAN+U (U = 2.3 eV on Co)", "starting_structure": "a measured one from the Crystallography Open Database"}, "ground_state": {"method": "r²SCAN+U", "program": "dft", "energy_above_hull_meV_per_atom": 24, "magnetic_order": "antiferromagnetic"}, "notes_on_the_results": {"notes": ["Its energy isn't settled. It changes how the orbitals are filled over 5.0 Å away, so the supercell has left the crystal's state. In a supercell of 108 atoms that repeats every 9.5 Å, the calculation gave 8.17 eV for the vacancy on B1, against α-rhombohedral B (space group R-3m). The cell's net moment changed by 1.00 μB. A lone vacancy's energy in this crystal may be very different, so nothing here counts as a value. A learned potential (PET-OMat) gave DFT its first guess. Four further starting structures for DFT, on one of the sites, had a new bond between two of the vacancy's anions, or one anion moved into the empty site. Those gave no clearly lower form."]}, "run_times": {"this_property": ["The learned potential PET-OMat, relaxations of a supercell with a vacancy (107 atoms, 2 defect positions): 2.3 min on 16 vCPUs (Intel Xeon).", "r²SCAN+U relaxation in a fixed cell, 25 runs (8 k-points, spin-polarised): from 2.9 min (108 atoms, 5 steps) to 24 min (107 atoms, 18 steps) on 16 vCPUs, summing to 5.0 h.", "r²SCAN+U single point, 3 runs (spin-polarised): from 9 s (36 atoms, 24 k-points) to 4.6 min (107 atoms, 18 k-points) on 16 vCPUs, summing to 6.0 min.", "Together these used 82 vCPU-hours.", "Its runs, timed or not, include those on the perfect crystal, but not any shared ones behind its element's energy."]}}